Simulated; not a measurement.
{"formula": "AgCdInS3", "space_group": "Cm", "property": "surface energy and band edges", "of": {"face": "(1 1 0)", "terminations": ["Ag, with S at 0.65 Å and Cd at 1.30 Å beneath it as cut", "S, with In at 0.64 Å, S at 1.27 Å and Cd at 1.91 Å beneath it as cut"]}, "method": {"name": "r²SCAN+rVV10 on a slab", "program": "dft"}, "notes": ["The cut breaks 5.3 Ag–S (2.53 to 2.54 Å), 2.6 Cd–S (2.53 Å) and 2.6 In–S (2.52 Å) bonds per nm², for the two new faces together.", "The slab's two sides differ, so its energy and stress are their means, and any pair of numbers is in the order of the terminations.", "The slab is bare and stoichiometric. A learned potential (PET-OMat) chose its cut.", "The remaining notes are on the crystal's structure and ground state.", "r²SCAN+rVV10 puts Cu's and Ag's filled d levels too high, so such a compound's gap is typically 0.6 to 1.1 eV too narrow, and can close."], "caution": "Some of these results are doubtful; see the notes after them.", "values": {"mean_surface_energy_J_per_m2": null, "ionisation_energy_eV": null, "electron_affinity_eV": null}, "structure": {"cell": {"a": 13.647, "b": 4.076, "c": 5.87, "beta": 115.59}, "sites": [["Ag", "2a", 0, 0, 0], ["Cd", "2a", 0.3358, 0, 0.3373], ["In", "2a", 0.6627, 0, 0.6511], ["S", "2a", 0.167, 0, 0.9073], ["S", "2a", 0.5004, 0, 0.2547], ["S", "2a", 0.829, 0, 0.5848]], "relaxed_in": "r²SCAN+rVV10", "starting_structure": "a calculated one, made by putting other elements into a structure from the Materials Project or the Crystallography Open Database and relaxing it with the learned potential PET-OMat", "slab": {"atoms": 36, "thickness_A": 23.2, "surface_cell": {"a": 5.87, "b": 7.11, "gamma": 65.7}}}, "ground_state": {"method": "r²SCAN+rVV10", "program": "dft", "energy_above_hull_meV_per_atom": 20, "magnetic_order": "none"}, "notes_on_the_results": {"notes": ["As cut, the slab seems to have an electric field inside, from a polar cut or from charge that passes between its sides, and it wasn't relaxed. Another termination of this face needn't have one. Such a field tilts a slab's levels, and makes its energy depend on its thickness. So its figures are unreliable, and none is given as a value."], "on_the_method": {"known_error": "None applies, since it gives no value."}}, "run_times": {"this_property": ["The learned potential PET-OMat, first guess at the structure, which DFT may not use (6 atoms): 11 s on 4 vCPUs (Intel Xeon).", "The learned potential PET-OMat, screening and relaxations of candidate slabs, 5 runs (at most 128 atoms): from 38 s (1 face) to 3.0 min (15 faces) on 16 vCPUs, summing to 6.0 min.", "r²SCAN+rVV10 relaxation in a fixed cell (36 atoms, 8 k-points, cell with vacuum, 5 steps): 1.9 min on 4 vCPUs (Intel Xeon 6975P-C).", "r²SCAN+rVV10 relaxation in a fixed cell (54 atoms, 8 k-points, cell with vacuum, 5 steps): 74 s on 16 vCPUs (AMD EPYC).", "r²SCAN+rVV10 single point, 7 runs: from 9 s (6 atoms, 196 k-points) to 2.2 min (24 atoms, 140 k-points, cell with vacuum) on 4 vCPUs, summing to 6.7 min.", "r²SCAN+rVV10 single point, 7 runs: from 8 s (12 atoms, 112 k-points) to 2.9 min (48 atoms, 56 k-points, cell with vacuum) on 16 vCPUs (AMD EPYC), summing to 7.3 min.", "r²SCAN+rVV10 single point (48 atoms, 16 k-points, cell with vacuum): 5 s on one H100 GPU.", "r²SCAN+rVV10 single point with band energies (54 atoms, 15 k-points, bands at 22 k-points, cell with vacuum): 2.7 min on 16 vCPUs (AMD EPYC).", "r²SCAN+rVV10 single point with band energies (6 atoms, 135 k-points, bands at 1 k-point): 8 s on 4 vCPUs (Intel Xeon 6975P-C).", "HSE06 single point with band energies (6 atoms, 135 k-points, bands at 1 k-point): 31 s on 16 vCPUs (Intel Xeon).", "r²SCAN+rVV10 single point with band energies (6 atoms, 135 k-points, bands at 1 k-point): 11 s on 4 vCPUs (Intel Xeon).", "r²SCAN+rVV10 single point, 12 runs: from 7 s (12 atoms, 112 k-points) to 9.2 min (72 atoms, 50 k-points, cell with vacuum) on 16 vCPUs, summing to 26 min.", "r²SCAN+rVV10 single point (6 atoms, 180 k-points): 20 s on 4 vCPUs (Intel Xeon).", "HSE06 single point (36 atoms, 6 k-points, cell with vacuum): 66 s on 16 vCPUs (AMD EPYC).", "Together these used 13 vCPU-hours and 5 s of an H100.", "These runs were for 7 cuts of its faces together."]}}